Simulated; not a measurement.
{"formula": "SrIr2As2", "space_group": "I4/mmm", "property": "surface energy and work function", "of": {"face": "(1 0 3)", "termination": "Ir, with As at 0.46 Å beneath it as cut"}, "method": {"name": "r²SCAN on a slab", "program": "dft", "known_error": "In our r²SCAN tests, work functions were 0.2 eV too low on average and up to 0.7 (37 faces of 16 crystals), and five elements' mean surface energies within 21% of measurement; compounds' are untested."}, "notes": ["Those differ slightly, which adds to the error of any difference between the runs, and can by itself fail a check.", "The surface stress is rough: in our test on one face of a metal, it went from 0.8 to 1.9 N/m with the mesh and the thickness.", "The cut breaks 11.4 Sr–As (3.32 Å), 5.7 Ir–As (2.46 Å) and 5.7 Ir–Ir (2.87 Å) bonds per nm², for the two new faces together.", "The slab is bare and stoichiometric. A learned potential (PET-OMat) chose its cut and starting positions, from which r²SCAN relaxed it. A reconstruction may have been missed, and no other thickness was tried.", "The values leave out spin–orbit coupling."], "structure": {"cell": {"a": 4.056, "c": 12.282}, "sites": [["Sr", "2a", 0, 0, 0], ["Ir", "4d", 0, 0.5, 0.25], ["As", "4e", 0, 0, 0.3634]], "relaxed_in": "r²SCAN", "starting_structure": "a calculated one from the Materials Cloud three-dimensional crystals database, as copied in the data set Massive Atomic Diversity", "slab": {"atoms": 25, "thickness_A": 14.4, "surface_cell": {"a": 4.06, "b": 8.88, "gamma": 103.2}}}, "values": {"surface_energy_J_per_m2": 0.63, "work_function_eV": 3.91, "tensile_surface_stress_averaged_over_directions_N_per_m": 0.5, "outer_atoms_move_out_from_slab_middle_A": {"Ir": -0.64}}, "ground_state": {"method": "r²SCAN", "program": "dft", "energy_above_hull_meV_per_atom": 29, "magnetic_order": "none"}, "notes_on_the_results": {"notes": ["The remaining notes are on the crystal's structure and ground state.", "The crystal lies 29 meV per atom above another structure of this formula, one built by analogy with a form of SrIr₂P₂, in space group P3_221."]}, "run_times": {"this_property": ["The learned potential PET-OMat, first guess at the structure, which DFT may not use (5 atoms): 11 s on 4 vCPUs (AMD EPYC).", "The learned potential PET-OMat, screening and relaxations of candidate slabs, 3 runs (at most 112 atoms): from 31 s (1 face) to 1.9 min (12 faces) on 16 vCPUs, summing to 3.9 min.", "r²SCAN relaxation in a fixed cell, 5 runs (cell with vacuum): from 19 s (15 atoms, 81 k-points, 4 steps) to 77 s (25 atoms, 45 k-points, 6 steps) on 16 vCPUs (AMD EPYC), summing to 4.8 min.", "r²SCAN single point, 6 runs: from 20 s (10 atoms, 1,100 k-points) to 81 s (40 atoms, 70 k-points, cell with vacuum) on 16 vCPUs (AMD EPYC), summing to 4.5 min.", "r²SCAN single point, 3 runs (5 atoms): from 36 s (2,156 k-points) to 72 s (2,254 k-points) on 4 vCPUs (AMD EPYC), summing to 2.9 min.", "r²SCAN single point (30 atoms, 100 k-points, cell with vacuum): 99 s on 16 vCPUs (AMD EPYC).", "Together these used 4.1 vCPU-hours.", "These runs were for 5 cuts of its faces together."]}}